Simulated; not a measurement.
{"formula": "NaNpTaO6", "space_group": "P-31c", "property": "magnetic ground state among collinear orders", "method": {"name": "r²SCAN+U (U = 1 eV on Np)", "program": "dft", "known_error": "Our tests don't give its error for the magnetic order of a compound of Np or Pu, and it can choose the wrong order, or give one to a crystal that really has none."}, "notes": ["The moments are spins alone, and a site's is that within a sphere whose radius is about 0.4 of its atom's shortest bond.", "The values with spin–orbit coupling rest on a further run, with no atom moved and the spins started along c. All the others leave it out. A small change in an actinide's spin doesn't show that the coupling matters little.", "The moments on neptunium are the spins alone, without the orbital moment, which opposes the spin and is usually as large or larger. The real moments on neptunium, and their order, may be quite different, or they may vanish.", "With spin–orbit coupling a gap in r²SCAN+U is usually too narrow, so it needn't be nearer the real one than the gap without."], "caution": "Some of these results are doubtful; see the notes after them.", "values": {"magnetic_order": "ferromagnetic", "kind_of_order_is_decided_in_this_method": false, "net_moment_μB_per_formula_unit": 1.0, "magnetisation_T": 0.09, "site_moments_μB": {"Np": 1.05, "O": -0.05}, "with_spin_orbit": {"sizes_of_spin_moments_μB": {"Np": 0.96}, "net_spin_moment_μB_per_formula_unit": 0.93}, "without_it_on_the_same_k_points": {"sizes_of_spin_moments_μB": {"Np": 1.05}, "net_spin_moment_μB_per_formula_unit": 1.0}, "list_of_orders": [{"order": "spins opposed in 2/3 of the Np–Np pairs at 5.49 Å and 1/3 at 5.86 Å", "energy_meV_per_magnetic_atom": -0.1}, {"order": "spins opposed in 2/3 of the Np–Np pairs at 5.49 Å and half at 5.86 Å", "energy_meV_per_magnetic_atom": -0.1}, {"order": "spins opposed in 2/3 of the Np–Np pairs at 5.49 Å and 2/3 at 5.86 Å", "energy_meV_per_magnetic_atom": -0.1}, {"order": "parallel spins", "energy_meV_per_magnetic_atom": 0}]}, "structure": {"cell": {"a": 5.492, "c": 9.864}, "sites": [["Na", "2b", 0, 0, 0], ["Np", "2c", "1/3", "2/3", 0.25], ["Ta", "2d", "2/3", "1/3", 0.25], ["O", "12i", 0.01, 0.3782, 0.6427]], "relaxed_in": "r²SCAN+U (U = 1 eV on Np)", "starting_structure": "a calculated one from the Alexandria database"}, "ground_state": {"method": "r²SCAN+U", "program": "dft", "energy_above_hull_meV_per_atom": 92}, "notes_on_the_results": {"notes": ["By their coarse meshes of k-points, the list's energies can be several meV off.", "The lowest orders that were compared lie within 1 meV per magnetic atom of each other, so in this method the crystal would order only below about 10 K, if at all, unless other pairs of spins couple more strongly.", "The magnetic order is undecided, since the lowest states are too close to rank with confidence. One of them has opposed spins and no net moment, and the values are for another.", "No state is clearly lower than this one, of those found from seven collinear starts. The list's distances and energies, per Np, are from rougher runs with fewer k-points, on the structure relaxed from parallel spins. With the full k-points, and relaxed only where that promised a gain, the best other state lies 0.1 meV per Np lower. That is so slight that parallel spins are shown by convention. The gap depends on the order: in r²SCAN+U and on the same k-points, another state, with opposed spins and no net moment, has a gap that is 0.12 eV wider. The list leaves out further states, from 0.0 up.", "The electrons with a U may settle in several states, and this is the lowest that a search found in this cell."]}}